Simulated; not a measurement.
{"material": "amorphous SiO₂/largely crystalline HfO₂ with an oxide layer of Ac, at 3.6×10¹⁴ cations/cm²", "family": "thinner and thicker dipole layers between amorphous silica and largely crystalline hafnia", "design": {"dopant": "Ac", "codopant": null, "share": 50, "cations": 4}, "added_cations_1e14_per_cm2": {"Ac": 3.63}, "method": "Learned potentials made this structure. NEP89 quenched the two films, and PET-MAD relaxed them, and then, with every mass set to 25 u, melted the middle of the stack at 5000 K, held it at 3200 K for 4.5 ps, cooled it to 1400 K in 9 ps and then to 100 K, and relaxed it. r²SCAN at 500 eV (PAW, Γ point, dipole correction) then relaxed it for up to 12 steps, towards 0.12 eV/Å. Atoms tagged 0 stayed where the potentials put them, and those tagged 2 moved as one body. The undoped stacks' and crystalline oxides' values were calculated beforehand in the DFT code, with the same PAW files. A threshold shift is the vacuum step of a blank, which is the same stack with a layer of HfO₂, less this stack's. The blank's layer has as many cations as this one. What HSE06 adds to the blank is taken from a blank with eight. No cell was tested for whether bonds still join the silica to the hafnia.", "check_against_measurements": "At this dose the method failed its check. With La, Al and Y, mean shifts from the blank were 0.165 V off, where predicting no shift gives 0.166, though the three came out in the measured order. From the stack with no layer, which wasn't the check's zero, they were 0.05 V off. The measured values were interpolated or scaled from other doses, and the other elements and quantities are unchecked at this one. No measured shift was compared for Ac.", "limits": "There is no silicon channel, gate metal or fixed charge, and the layer was put at the interface by hand. The potentials have no explicit long-range electrostatics. PET-MAD's energies favour large dipoles more than r²SCAN's do, so it probably exaggerates differences between layers. The slab's free faces can set its gap. The melt's height is fixed by an assumed volume for each oxide, which the added thickness mostly repeats.", "note": "This is one small glass. Its step scatters from glass to glass by 0.6 to 1.2 V, depending on the layer, so only the mean of many is a prediction. A state's shares are as the DFT code divides it among the atoms, and another division would give other shares.", "zero_of_the_shifts": "The blank only adds HfO₂ to HfO₂, which should shift nothing, yet its vacuum step lies 0.21 ± 0.05 V from that of the stack with no layer, for an unknown cause. So the zero of these shifts is unsure by about that much, and those from the blank were mostly more negative than the measured ones.", "threshold_shift_of_all_cells_V": {"mean": -0.321, "standard_error": 0.074, "cells": 128, "mean_from_the_stack_with_no_layer": -0.108}, "r2SCAN": {"vacuum_step_hafnia_less_silica_eV": -0.911, "slab_gap_eV": 3.884, "highest_filled_state_shares": {"Si": 0.0, "O": 0.95, "Hf": 0.03, "Ac": 0.01}, "lowest_empty_state_shares": {"Si": 0.0, "O": 0.47, "Hf": 0.5, "Ac": 0.02}, "threshold_shift_V": -1.047, "largest_force_left_eV_per_angstrom": 0.286, "dopants": {"Ac": {"effective_coordination_number": 5.5, "oxygen_bond_angstrom": 2.515, "share_of_its_oxygens_on_Si": 0.29, "share_of_its_oxygens_on_Hf": 0.82}}, "Si_O_Si_bridges": 45, "oxygens_on_one_Si": 6, "O_O_bonds": 0}, "structure_from_the_learned_potentials": {"cell_angstrom": [10.5, 10.5, 28.0], "elements": "Si Si Si O Si O Si O O O O Si Si Si Si O O Si O Si Si O O Si O Si O O Si O O Si O Si O Si Si O Si Si Si O O O O O O O O Si O O O O Si O O O O O O O O O O O O O O O O O O Hf Hf O O O O O O O O O Hf O O O O O O O O Hf O O O Hf O Hf O O Hf O Hf Hf Hf O O O Hf O O Hf Hf O O Hf O O Hf Hf O O O Hf Hf O O Hf Hf O Hf O O O O Hf Hf O O Hf O O O Ac O Ac O O O Ac Ac O", "tags": "1011110001110111010111011010011010000100011100000101010010010000010101112111121121112221222121112212112211222222221122221121211112112121121212211111111111", "positions_angstrom": [[3.026, 6.864, 11.069], [4.583, 10.281, 6.08], [5.536, 5.365, 11.813], [1.157, 0.162, 11.386], [6.848, 9.246, 13.061], [8.426, 3.626, 10.047], [7.96, 3.932, 8.465], [3.571, 0.845, 5.322], [2.392, 4.998, 7.584], [3.71, 0.001, 12.194], [4.381, 6.502, 11.88], [7.236, 7.27, 10.785], [2.43, 1.911, 5.839], [4.804, 1.089, 12.727], [4.541, 3.11, 10.407], [3.052, 0.501, 9.747], [4.439, 0.126, 7.683], [1.697, 4.195, 11.689], [9.932, 1.533, 7.338], [9.408, 3.113, 11.276], [10.134, 0.172, 10.788], [5.63, 4.426, 13.106], [4.771, 2.489, 8.86], [2.658, 10.113, 11.057], [5.403, 4.469, 10.475], [3.667, 1.329, 8.484], [3.25, 6.348, 9.568], [2.744, 3.464, 5.41], [8.448, 7.494, 6.636], [6.996, 6.101, 11.928], [2.74, 9.056, 14.285], [3.612, 7.319, 6.367], [1.856, 5.889, 11.734], [7.721, 10.218, 5.898], [0.664, 5.128, 5.718], [2.115, 6.365, 8.415], [6.062, 6.389, 8.105], [8.973, 3.797, 12.654], [2.249, 4.91, 5.959], [8.604, 1.15, 8.192], [9.87, 1.815, 5.734], [3.029, 3.548, 10.946], [10.124, 9.038, 10.357], [8.724, 6.948, 10.257], [9.361, 3.34, 5.397], [0.924, 1.578, 5.269], [7.606, 2.42, 8.007], [9.434, 7.773, 7.914], [8.337, 8.736, 5.596], [9.925, 7.68, 9.437], [4.711, 6.505, 7.245], [6.185, 0.276, 13.08], [7.852, 10.403, 7.511], [6.959, 8.689, 11.498], [9.651, 4.77, 6.14], [9.295, 4.494, 7.713], [0.752, 6.73, 9.272], [6.132, 10.405, 5.553], [3.072, 6.178, 5.31], [0.412, 3.659, 10.861], [4.128, 8.732, 5.78], [7.008, 7.414, 7.33], [8.808, 6.131, 5.806], [6.715, 4.896, 8.095], [2.352, 7.602, 7.376], [8.329, 9.408, 13.639], [8.712, 0.802, 5.155], [2.635, 8.453, 11.062], [2.51, 1.845, 7.466], [9.276, 0.688, 9.538], [6.107, 6.979, 9.642], [9.545, 1.466, 11.712], [8.627, 1.672, 22.772], [3.325, 6.835, 18.675], [8.144, 0.325, 18.724], [3.205, 6.577, 14.467], [6.324, 10.23, 18.324], [8.597, 3.423, 20.817], [3.357, 3.033, 16.77], [9.295, 5.705, 14.376], [0.942, 8.658, 22.845], [4.312, 9.816, 16.357], [1.233, 5.155, 15.539], [2.208, 4.983, 18.61], [4.751, 5.16, 21.302], [8.63, 8.664, 22.781], [8.594, 10.412, 20.825], [1.719, 7.42, 17.725], [5.871, 3.414, 21.005], [3.381, 1.665, 22.784], [8.6, 6.922, 20.816], [9.967, 5.265, 19.163], [0.627, 6.917, 21.016], [0.642, 5.502, 17.435], [4.756, 5.123, 18.941], [4.348, 6.85, 16.92], [3.382, 8.656, 22.772], [7.341, 6.914, 22.398], [7.565, 5.021, 18.458], [10.007, 5.168, 21.303], [5.865, 8.313, 13.955], [1.531, 3.838, 13.26], [7.335, 3.418, 22.398], [3.348, 6.894, 20.824], [6.106, 5.84, 17.374], [4.362, 10.284, 18.288], [10.007, 8.663, 21.315], [3.341, 10.417, 20.827], [3.342, 3.405, 20.818], [3.38, 5.151, 22.778], [10.007, 1.666, 21.31], [0.94, 1.666, 22.84], [0.937, 5.166, 22.836], [7.338, 10.416, 22.406], [7.588, 4.767, 14.02], [9.852, 7.032, 17.095], [0.619, 3.416, 21.019], [2.092, 10.412, 22.415], [6.191, 8.661, 22.829], [0.62, 10.413, 21.032], [10.319, 3.832, 14.739], [8.857, 3.388, 18.551], [6.186, 5.165, 22.827], [4.153, 1.863, 13.966], [8.627, 5.172, 22.768], [8.652, 6.918, 18.703], [4.264, 8.143, 15.121], [9.734, 1.695, 19.252], [9.194, 10.253, 17.181], [2.09, 6.908, 22.408], [3.588, 3.455, 18.639], [6.261, 5.187, 15.539], [4.75, 1.665, 21.308], [9.679, 8.678, 19.189], [6.188, 1.671, 22.831], [2.004, 10.291, 17.711], [4.321, 8.515, 19.193], [4.758, 8.66, 21.305], [0.427, 9.098, 17.497], [5.866, 10.415, 21.021], [10.041, 3.824, 16.922], [2.091, 3.412, 22.406], [5.873, 6.91, 21.007], [7.619, 2.062, 17.829], [8.271, 3.222, 14.977], [8.686, 0.75, 15.093], [5.137, 2.036, 11.443], [3.674, 4.286, 14.714], [0.414, 9.279, 15.511], [0.243, 1.88, 14.864], [7.052, 7.478, 17.716], [2.313, 0.62, 15.363], [0.912, 7.366, 14.195], [4.409, 1.689, 19.113]]}, "structure_after_r2SCAN": {"cell_angstrom": [10.5, 10.5, 28.0], "elements": "Si Si Si O Si O Si O O O O Si Si Si Si O O Si O Si Si O O Si O Si O O Si O O Si O Si O Si Si O Si Si Si O O O O O O O O Si O O O O Si O O O O O O O O O O O O O O O O O O Hf Hf O O O O O O O O O Hf O O O O O O O O Hf O O O Hf O Hf O O Hf O Hf Hf Hf O O O Hf O O Hf Hf O O Hf O O Hf Hf O O O Hf Hf O O Hf Hf O Hf O O O O Hf Hf O O Hf O O O Ac O Ac O O O Ac Ac O", "tags": "1011110001110111010111011010011010000100011100000101010010010000010101112111121121112221222121112212112211222222221122221121211112112121121212211111111111", "positions_angstrom": [[3.095, 6.832, 11.078], [4.583, 10.281, 6.08], [5.616, 5.331, 11.931], [1.149, 0.116, 11.3], [6.994, 9.216, 13.041], [8.508, 3.596, 9.974], [7.96, 3.932, 8.465], [3.571, 0.845, 5.322], [2.392, 4.998, 7.584], [3.607, 0.009, 12.251], [4.44, 6.471, 11.897], [7.251, 7.237, 10.765], [2.43, 1.911, 5.839], [4.816, 0.992, 12.729], [4.53, 3.082, 10.449], [3.082, 0.481, 9.742], [4.439, 0.126, 7.683], [1.743, 4.182, 11.834], [9.932, 1.533, 7.338], [9.337, 3.065, 11.288], [10.112, 0.133, 10.776], [5.77, 4.463, 13.264], [4.771, 2.489, 8.86], [2.661, 10.087, 11.041], [5.428, 4.407, 10.602], [3.667, 1.329, 8.484], [3.254, 6.323, 9.565], [2.744, 3.464, 5.41], [8.448, 7.494, 6.636], [7.04, 6.101, 11.906], [3.191, 8.853, 14.417], [3.612, 7.319, 6.367], [1.923, 5.882, 11.787], [7.721, 10.218, 5.898], [0.664, 5.128, 5.718], [2.115, 6.365, 8.415], [6.062, 6.389, 8.105], [8.476, 3.628, 12.494], [2.249, 4.91, 5.959], [8.604, 1.15, 8.192], [9.87, 1.815, 5.734], [3.001, 3.514, 10.971], [10.087, 9.001, 10.35], [8.722, 6.874, 10.203], [9.361, 3.34, 5.397], [0.924, 1.578, 5.269], [7.606, 2.42, 8.007], [9.434, 7.773, 7.914], [8.337, 8.736, 5.596], [9.916, 7.649, 9.437], [4.711, 6.505, 7.245], [6.163, 0.136, 13.008], [7.852, 10.403, 7.511], [7.065, 8.666, 11.479], [9.651, 4.77, 6.14], [9.295, 4.494, 7.713], [0.753, 6.713, 9.261], [6.132, 10.405, 5.553], [3.072, 6.178, 5.31], [0.348, 3.724, 11.148], [4.128, 8.732, 5.78], [7.008, 7.414, 7.33], [8.808, 6.131, 5.806], [6.715, 4.896, 8.095], [2.352, 7.602, 7.376], [8.466, 9.515, 13.584], [8.712, 0.802, 5.155], [2.699, 8.426, 11.048], [2.51, 1.845, 7.466], [9.244, 0.637, 9.524], [6.102, 6.988, 9.626], [9.574, 1.439, 11.681], [8.899, 1.362, 23.017], [3.688, 6.532, 18.908], [8.561, -0.049, 18.931], [3.602, 6.342, 14.654], [6.704, 9.944, 18.598], [8.869, 3.112, 21.063], [3.666, 2.674, 17.036], [9.657, 5.349, 14.394], [1.214, 8.348, 23.091], [4.712, 9.535, 16.581], [1.588, 4.947, 15.861], [2.547, 4.678, 18.886], [5.024, 4.85, 21.547], [8.903, 8.354, 23.027], [8.866, 10.101, 21.071], [2.017, 7.12, 18.111], [6.143, 3.103, 21.251], [3.653, 1.354, 23.029], [8.872, 6.612, 21.062], [10.25, 4.959, 19.422], [0.899, 6.606, 21.262], [0.982, 5.242, 17.757], [5.085, 4.797, 19.163], [4.661, 6.547, 17.136], [3.655, 8.345, 23.017], [7.613, 6.603, 22.643], [7.857, 4.69, 18.662], [10.279, 4.858, 21.548], [6.181, 8.194, 14.018], [1.71, 3.873, 13.424], [7.608, 3.107, 22.643], [3.62, 6.583, 21.069], [6.405, 5.523, 17.569], [4.739, 9.98, 18.514], [10.279, 8.353, 21.56], [3.614, 10.107, 21.072], [3.614, 3.094, 21.063], [3.653, 4.841, 23.023], [10.28, 1.355, 21.555], [1.212, 1.356, 23.086], [1.21, 4.856, 23.081], [7.611, 10.105, 22.651], [7.871, 4.515, 14.128], [10.164, 6.725, 17.353], [0.891, 3.105, 21.265], [2.364, 10.101, 22.661], [6.464, 8.351, 23.075], [0.892, 10.103, 21.277], [10.682, 3.608, 15.097], [9.142, 3.069, 18.76], [6.458, 4.854, 23.072], [4.307, 1.735, 14.054], [8.9, 4.862, 23.014], [8.943, 6.619, 18.928], [4.648, 7.934, 15.254], [10.031, 1.388, 19.502], [9.589, 9.931, 17.354], [2.363, 6.597, 22.654], [3.894, 3.129, 18.888], [6.57, 4.822, 15.761], [5.022, 1.355, 21.553], [9.918, 8.416, 19.414], [6.46, 1.36, 23.076], [2.365, 9.984, 17.964], [4.66, 8.217, 19.433], [5.031, 8.349, 21.55], [0.794, 8.795, 17.713], [6.138, 10.104, 21.267], [10.382, 3.554, 17.2], [2.363, 3.101, 22.652], [6.145, 6.6, 21.252], [8.064, 1.693, 17.902], [8.678, 2.999, 15.07], [8.933, 0.562, 15.337], [5.104, 1.966, 11.455], [4.014, 4.053, 14.986], [0.89, 8.921, 15.763], [0.591, 1.666, 15.056], [7.364, 7.156, 17.909], [2.67, 0.36, 15.602], [1.324, 7.029, 14.35], [4.745, 1.374, 19.376]]}, "run_times": ["melt and quench of 2 cells with the learned potential PET-MAD, 64 runs (154 atoms): 1,925 to 4,629 s each on 4 vCPUs (AMD EPYC, Intel Xeon).", "r²SCAN relaxation, 128 runs (154 atoms): 229 to 1,231 s each on 16 vCPUs (AMD EPYC, Intel Xeon).", "HSE06 single point, 4 runs (154 atoms): 626 to 1,275 s each on 16 vCPUs (AMD EPYC)."]}